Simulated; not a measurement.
{"formula": "ScCoP", "space_group": "Pnma", "property": "magnetocrystalline anisotropy and orbital moments", "method": {"name": "r²SCAN with spin–orbit coupling, in the projected form, by second variation, summed by tetrahedra, without the spins' canting", "program": "dft", "known_error": "On 20 ferromagnetic metals in our tests, given their measured structures and orders, it had the measured easy direction for 16 and the anisotropy constant within a factor of two for 10, but another order can reverse its sign. r²SCAN has no unique form for spins that can tilt. On 60 random magnets with small cells, in the DFT code but with smearing, older PAW data and coarser k-meshes, the spin–orbit part in its multicollinear form, which we trust less, differed from the projected form's by a median of 21%, and had the other sign for 6."}, "notes": ["The anisotropy field is 2K/M, the magnetic hardness is √(K/μ₀M²), and the bound on the energy product is for a coercivity as large as that field.", "The anisotropy is for 0 K, and includes the dipolar energy. We haven't tested the orbital moments against measurements.", "The remaining notes are on the crystal's structure and ground state.", "r²SCAN can give a metal moments that are too large, or that the real one lacks, and can choose the wrong order."], "caution": "Some of these results are doubtful; see the notes after them.", "values": {"anisotropy_constant_MJ_per_m3": 0.036, "anisotropy_energy_meV_per_magnetic_atom": 0.0092, "easy_axis": "a", "hard_axis": "c", "direction_is_clear_of_the_k_point_error": true, "anisotropy_field_T": 0.36, "magnetic_hardness_parameter": 0.84, "bound_on_the_energy_product_kJ_per_m3": 13, "spin_magnetisation_T": 0.25, "orbital_moments_μB": {"spins along a": {"Sc": -0.008, "Co": 0.033}, "spins along b": {"Sc": -0.009, "Co": 0.046}}}, "structure": {"cell": {"a": 6.261, "b": 3.785, "c": 6.927}, "sites": [["Sc", "4c", 0.0107, 0.25, 0.1886], ["Co", "4c", 0.15, 0.25, 0.5618], ["P", "4c", 0.2817, 0.25, 0.8862]], "relaxed_in": "r²SCAN", "starting_structure": "a calculated one from the Materials Project"}, "ground_state": {"method": "r²SCAN", "program": "dft", "energy_above_hull_meV_per_atom": 0, "magnetic_order": "ferromagnetic"}, "notes_on_the_results": {"notes": ["Spin–orbit coupling is added to the collinear state by second variation. In r²SCAN the spin moments within atomic spheres are Sc −0.06, Co 1.01, P 0.05 μB.", "The easiest direction is a. Spins along b cost 0.0092 meV per magnetic atom more, and along c, the hardest, 0.0267. The barrier between the first two is K = 0.0358 MJ/m³, to within about 0.0148 from the k-points and how they are summed.", "In meV per magnetic atom, the energy along b less that along a is made of +0.0043 from spin–orbit coupling in second variation with smearing, +0.0057 from removing the smearing and −0.0008 from the dipolar fields between the atoms (without a sample's shape). Half the change in each element's spin–orbit energy is Sc +0.0013, Co +0.0116, P −0.0093. That splits what two elements cause together equally between them, and would add up to the first part if second order were exact. The shares leave out what removing the smearing adds, so they are at best a rough guide to which element causes the anisotropy.", "Orbital moments are means over a site's atoms, projected on orthogonalised (Löwdin) atomic orbitals, in second variation, and positive where parallel to the atom's spin.", "The elements' parts nearly cancel, so second variation may be far off a self-consistent result.", "The dipolar part is summed over the spin density of the run without spin–orbit coupling. It leaves out each atom's field on itself, taking an atom to be all the points that lie nearest to it. With touching spheres as the atoms, it would be −0.0010 meV per magnetic atom, in place of −0.0008.", "In its projected form, r²SCAN sees the spin density only along the direction that is being tested, so a tilt of the spins away from that direction has no exchange field. Symmetry lets the spins cant when they lie along some of these directions. The projected form leaves out the energy of that canting, which can exceed the whole anisotropy, and reverse its sign.", "The finest k-mesh has 2,000 points. The directions' energies are summed on it by tetrahedra, which have no smearing but converge more slowly with the k-mesh. The density, the spin and orbital moments and the elements' shares have a Gaussian smearing of 0.1 eV. The PAW data and the cutoff, of 561 eV, are the defaults of the DFT code.", "The remaining notes are on the crystal's structure and ground state.", "Learned potentials relaxed some other structures of this formula and put them higher, and DFT didn't calculate them, so one may still be lower."]}, "run_times": {"this_property": ["r²SCAN single point (12 atoms, 250 k-points, spin-polarised): 35 s on 4 vCPUs (Intel Xeon).", "NumPy and SciPy, dipolar sum over the spin density: 8 s on 4 vCPUs (Intel Xeon).", "r²SCAN single point with force-theorem magnetic anisotropy, continued from the converged state (12 atoms, 250 k-points, 2,000-point k-mesh for the non-self-consistent bands, spin-polarised): 6.1 min on 4 vCPUs (Intel Xeon).", "Together these used 27 vCPU-minutes."]}}